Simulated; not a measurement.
{"subject": "A step of wet etching: the Si–N bond of Si(NH₂)₂F–NHSiH₃, attacked in water by H₃O⁺ (hydrolysis), with no further water molecules", "context": "The cluster is a free molecule that stands for one site of silicon nitride, with no lattice to hold it. The etchant is met in acid baths. Clusters and etchants are crossed systematically, so this needn't be a workable etch, and one step's rate isn't a film's etch rate.", "cluster_smiles": "N[Si:1](N)(F)[NH:2][SiH3]", "etchant_smiles": "[OH3+:3]", "numbered_atoms": "1 is the centre, 2 leaves it, and 3 or an atom like it attacks. Protons on N, O, S and halogens are free to move, so the names are of the starting forms.", "total_charge": 1, "method": {"search": "A learned potential (OrbMol-v2), with a correction for the solvent that we fitted to DFT, searched at random for the complexes, intermediates and saddles, with protons passing directly or by way of the other molecules. It kept only paths on which the named etchant breaks the named bond, though a water may bind the centre too, and which leave the cluster's other bonds whole. So an attack by another of the molecules, on another bond or on a capping group may be faster. Most of that search ran on a quicker network that we taught to copy the potential, which then refined the lowest. All structures are closed shells, so no path by way of radicals, or of the solid's own electrons and holes, was searched.", "structures_and_vibrations": "B3LYP-D4 in PySCF, in a C-PCM continuum of water with SMD's radii (but at least 2 Å for metals), then converged the lowest candidates, followed each saddle downhill to both its ends by relaxations in short steps, and gave the vibrations, by differences of its forces. Its basis is def2-SVP on H to F, and def2-TZVP on heavier atoms without the main groups' f functions, with diffuse functions on N, chalcogens and halogens. Every structure, vibration and energy here is from DFT or beyond. ", "energies": "Final energies are single points by PySCF, in the def2-TZVPD basis with density fitting, in SMD's continuum of water at 25 °C, with SMD18's radii for Br and I and at least 2 Å for each metal. Elements past Kr have def2's scalar-relativistic core potentials, and there is no other relativity, no spin–orbit coupling and no counterpoise correction. The second continuum is C-PCM, with 1.2 times the van der Waals radii (1.32 Å for H, and at least 2.4 Å for metals) and no surface tensions. The values in a vacuum are on the same structures. There most ions with two or more negative charges don't bind their last electrons, which only the basis holds in. CCSD(T) is a composite estimate of its basis limit in a vacuum, with ωB97M-V's solvation energy added: Hartree–Fock in quadruple zeta, MP2's correlation extrapolated from triple and quadruple zeta (both by PySCF), and Psi4's DLPNO-CCSD(T) less its local MP2 in triple zeta, with its normal cut-offs, but for a tight one on pairs and looser ones on triples. The bases are jun-cc-pV(n+d)Z for H, B to F and Al to Cl, cc-pwCVnZ for the d block, and aug-cc-pwCVnZ less its highest diffuse shell for the heavier p block, with core potentials from Cu on. The d block's outer cores and the heavier p block's d shells are correlated, and other cores are frozen. On 14 small reactions of ours, the local approximation was 0.014 eV (0.6% of their mean size) from canonical CCSD(T) on average, and at most 0.04 eV (3%), and bound every complex a little too weakly.", "charges_and_bond_orders": "Charges, Wiberg's bond orders (both in intrinsic atomic orbitals) and frontier levels are ωB97M-V's in SMD. Atoms are numbered by their lines in that point's own structure, and angles are in degrees.", "free_energies": "A free energy adds to each method's energy the zero-point and thermal terms of a rigid rotor and harmonic oscillator, with Grimme's free-rotor entropy for soft modes, at 1 mol/L. Each state is the lowest arrangement that was found for it, with no symmetry number or entropy of conformers, so values are for one bond. Changes of conformer and of hydrogen bonds, the moves of protons away from an intermediate's centre or within the reactants' and products' complexes, and a metal's uptake of water are all taken to be fast.", "barriers_and_rates": "The barrier is the largest rise in free energy along the path, from the separate reactants, their complex, or any intermediate that is reached before that rise's top. B3LYP-D4, with estimated thermal terms, judges which minima off the path are so reached. But where such a minimum seemed deep enough to raise the barrier, and its way in lay within about 30 kJ/mol of that top, ωB97M-V at 25 °C settles it for all methods. Every method's barrier is along the path that is lowest by ωB97M-V, which needn't be its own lowest. Rates are Eyring's, with no tunnelling or recrossing. The continuum is that of pure water at 25 °C at every temperature, which is a rough stand-in for a hot or concentrated bath, and its own entropy is counted in the energy. Bringing molecules together costs a gas's entropy here, so a barrier from the separate reactants probably grows too fast with temperature, by roughly 15 kJ/mol in 100 K, and these rates give no reliable activation energy."}, "known_errors": "These calculations missed their check against measurements, in every method. On 31 measured rates of molecules in water, ωB97M-V's barriers are 13 kJ/mol (17%) off on average, which is over a hundredfold in rate. It orders 49 of 53 clearly different pairs of molecules' rates rightly, but its differences are about as far off as the measured ones are large. Against 19 etch rates of Si, Ge and their compounds, each taken as one site's barrier, it's 27 kJ/mol (30%) off, and orders only 16 of 21 clear pairs rightly, so it doesn't predict selectivities. Its 22 activation energies are 30 kJ/mol (51%) too low on average. No molecule tested an oxidation, fluoride's attack on Si, or any bond of Si or Ge but Si–O, and nothing tested HfO₂, ZrO₂, a low-k film or any III–V compound but AlN. For Si–N bonds, ωB97M-V's barriers are 38 kJ/mol (40%) too low on average against six etch rates of silicon nitride, and they wrongly make it faster than silica in dilute HF. The continuum alone hydrates a small ion too weakly, so with few waters the separate reactants lie too high, by tens of kJ/mol where there are none, and the levels above them are too low. The barrier can still be much higher, with so little water to carry a proton or hydrate the group that leaves. Water's own path also runs in such a bath, so a barrier above water's doesn't mean that this etchant slows the step. In our own tests, three new searches in place of the one, with an earlier and less thorough way of following them up, moved 102 barriers by 4 kJ/mol (6%) on average, 13 of them by over 10, and by at most 26. Converging and vibrating the structures again in a triple-zeta basis on every atom moved 21 smaller cases' barriers by 1.2 kJ/mol (1.4%) on average, and by at most 4. The forces leave out the grid's response. Adding it, on a finer grid, moved 34 structures' free energies by 0.3 kJ/mol on average (0.4% of a typical barrier), and by at most 3.", "separate_reactants": {"about": "The zero of every level is the cluster alone at 1 mol/L, and the etchant together with its waters at 1 mol/L, each in the continuum.", "cluster": {"centre": "Si2", "centre's_charge": 1.85, "centre's_neighbours": [{"atoms": "Si2–N5", "group": "NH(Si), which leaves", "length_ang": 1.715, "bond_order": 0.76, "charge": -1.21, "hydrogen_bonds_accepted": 0}, {"atoms": "Si2–N1", "group": "NH₂", "length_ang": 1.704, "bond_order": 0.82, "charge": -1.06, "hydrogen_bonds_accepted": 0, "angle_from_the_leaving_atom": 121}, {"atoms": "Si2–N3", "group": "NH₂", "length_ang": 1.691, "bond_order": 0.86, "charge": -1.05, "hydrogen_bonds_accepted": 0, "angle_from_the_leaving_atom": 106}, {"atoms": "Si2–F4", "group": "F", "length_ang": 1.635, "bond_order": 0.59, "charge": -0.6, "hydrogen_bonds_accepted": 0, "angle_from_the_leaving_atom": 104}], "highest_filled_eV": -9.524, "lowest_empty_eV": 0.815}, "etchant_with_its_waters": {"molecules": "H₃O⁺", "highest_filled_eV": -15.674}}, "mechanism": "associative: the centre takes a new group, and the bond breaks afterwards", "lowest_path_found": [{"point": "the reactants' complex", "molecules": "Si₂H₉N₃F⁺ + H₂O", "free_energy_at_25_C_kJ_per_mol": {"ωB97M-V": -66.9, "PBE0-D3(BJ)": -75.0, "r²SCAN-D4": -71.1, "LC-ωPBE-D3(BJ)": -72.7, "CCSD(T)": -67.2, "ωB97M-V in C-PCM": -91.3}, "energy_without_thermal_terms_by_ωB97M-V_kJ_per_mol": -108.0, "centre": "Si2", "centre's_charge": 1.9, "centre's_neighbours": [{"atoms": "Si2–N5", "group": "NH(Si), which leaves", "length_ang": 1.681, "bond_order": 0.86, "charge": -1.2, "hydrogen_bonds_accepted": 0}, {"atoms": "Si2–N1", "group": "NH₃", "length_ang": 1.824, "bond_order": 0.56, "charge": -0.81, "hydrogen_bonds_accepted": 0, "angle_from_the_leaving_atom": 112}, {"atoms": "Si2–N3", "group": "NH₂", "length_ang": 1.667, "bond_order": 0.92, "charge": -1.05, "hydrogen_bonds_accepted": 0, "angle_from_the_leaving_atom": 115}, {"atoms": "Si2–F4", "group": "F", "length_ang": 1.612, "bond_order": 0.63, "charge": -0.58, "hydrogen_bonds_accepted": 0, "angle_from_the_leaving_atom": 108}]}, {"point": "saddle 1", "what": "Between the two ends of its descents, Si2–O7 forms and H11 moves from O7 to N3.", "unstable_mode_per_cm": "1420i", "that_mode_mostly_changes": ["N3–H11", "O7–H11"], "free_energy_at_25_C_kJ_per_mol": {"ωB97M-V": -4.1, "PBE0-D3(BJ)": -15.9, "r²SCAN-D4": -17.9, "LC-ωPBE-D3(BJ)": -12.5, "CCSD(T)": 0.8, "ωB97M-V in C-PCM": -30.4}, "energy_without_thermal_terms_by_ωB97M-V_kJ_per_mol": -52.3, "centre": "Si2", "centre's_charge": 1.87, "centre's_neighbours": [{"atoms": "Si2–N5", "group": "NH(Si), which leaves", "length_ang": 1.692, "bond_order": 0.86, "charge": -1.18, "hydrogen_bonds_accepted": 0}, {"atoms": "Si2–N1", "group": "NH₃", "length_ang": 1.919, "bond_order": 0.49, "charge": -0.77, "hydrogen_bonds_accepted": 0, "angle_from_the_leaving_atom": 95}, {"atoms": "Si2–N3", "group": "NH₂", "length_ang": 1.797, "bond_order": 0.63, "charge": -0.96, "hydrogen_bonds_accepted": 0, "angle_from_the_leaving_atom": 123}, {"atoms": "Si2–F4", "group": "F", "length_ang": 1.624, "bond_order": 0.62, "charge": -0.58, "hydrogen_bonds_accepted": 0, "angle_from_the_leaving_atom": 124}, {"atoms": "Si2–O7", "group": "OH₂", "length_ang": 1.904, "bond_order": 0.41, "charge": -0.78, "hydrogen_bonds_accepted": 0, "angle_from_the_leaving_atom": 91}], "other_changing_bonds": [{"atoms": "N3–H11", "length_ang": 1.362, "bond_order": 0.37}, {"atoms": "O7–H11", "length_ang": 1.186, "bond_order": 0.44}]}, {"point": "intermediate 1", "what": "an adduct", "molecules": "Si₂H₁₁N₃OF⁺", "free_energy_at_25_C_kJ_per_mol": {"ωB97M-V": -133.9, "PBE0-D3(BJ)": -139.9, "r²SCAN-D4": -141.9, "LC-ωPBE-D3(BJ)": -141.2, "CCSD(T)": -136.7, "ωB97M-V in C-PCM": -156.4}, "energy_without_thermal_terms_by_ωB97M-V_kJ_per_mol": -196.9, "centre": "Si2", "centre's_charge": 1.86, "centre's_neighbours": [{"atoms": "Si2–N5", "group": "NH(Si), which leaves", "length_ang": 1.712, "bond_order": 0.81, "charge": -1.19, "hydrogen_bonds_accepted": 0}, {"atoms": "Si2–N1", "group": "NH₃", "length_ang": 1.954, "bond_order": 0.47, "charge": -0.77, "hydrogen_bonds_accepted": 0, "angle_from_the_leaving_atom": 92}, {"atoms": "Si2–N3", "group": "NH₃", "length_ang": 1.945, "bond_order": 0.46, "charge": -0.76, "hydrogen_bonds_accepted": 0, "angle_from_the_leaving_atom": 94}, {"atoms": "Si2–F4", "group": "F", "length_ang": 1.641, "bond_order": 0.58, "charge": -0.6, "hydrogen_bonds_accepted": 0, "angle_from_the_leaving_atom": 119}, {"atoms": "Si2–O7", "group": "OH", "length_ang": 1.654, "bond_order": 0.74, "charge": -0.91, "hydrogen_bonds_accepted": 0, "angle_from_the_leaving_atom": 125}]}, {"point": "saddle 2", "what": "Between the two ends of its descents, H8 moves from N1 to N5.", "unstable_mode_per_cm": "1605i", "that_mode_mostly_changes": ["N5–H8", "N1–H8"], "free_energy_at_25_C_kJ_per_mol": {"ωB97M-V": -1.5, "PBE0-D3(BJ)": -17.5, "r²SCAN-D4": -21.2, "LC-ωPBE-D3(BJ)": -10.5, "CCSD(T)": 0.5, "ωB97M-V in C-PCM": -26.7}, "energy_without_thermal_terms_by_ωB97M-V_kJ_per_mol": -50.1, "centre": "Si2", "centre's_charge": 1.89, "centre's_neighbours": [{"atoms": "Si2–N5", "group": "NH(Si), which leaves", "length_ang": 1.899, "bond_order": 0.52, "charge": -1.09, "hydrogen_bonds_accepted": 0}, {"atoms": "Si2–N1", "group": "NH₃", "length_ang": 1.814, "bond_order": 0.6, "charge": -0.94, "hydrogen_bonds_accepted": 0, "angle_from_the_leaving_atom": 80}, {"atoms": "Si2–N3", "group": "NH₃", "length_ang": 1.928, "bond_order": 0.47, "charge": -0.77, "hydrogen_bonds_accepted": 0, "angle_from_the_leaving_atom": 173}, {"atoms": "Si2–F4", "group": "F", "length_ang": 1.63, "bond_order": 0.6, "charge": -0.58, "hydrogen_bonds_accepted": 0, "angle_from_the_leaving_atom": 92}, {"atoms": "Si2–O7", "group": "OH", "length_ang": 1.642, "bond_order": 0.79, "charge": -0.89, "hydrogen_bonds_accepted": 0, "angle_from_the_leaving_atom": 98}], "other_changing_bonds": [{"atoms": "N1–H8", "length_ang": 1.32, "bond_order": 0.41}, {"atoms": "N5–H8", "length_ang": 1.32, "bond_order": 0.4}]}, {"point": "intermediate 2", "what": "an adduct", "molecules": "Si₂H₁₁N₃OF⁺", "free_energy_at_25_C_kJ_per_mol": {"ωB97M-V": -112.8, "PBE0-D3(BJ)": -116.0, "r²SCAN-D4": -118.5, "LC-ωPBE-D3(BJ)": -118.9, "CCSD(T)": -114.6, "ωB97M-V in C-PCM": -136.8}, "energy_without_thermal_terms_by_ωB97M-V_kJ_per_mol": -174.8, "centre": "Si2", "centre's_charge": 1.84, "centre's_neighbours": [{"atoms": "Si2–N5", "group": "NH₂(Si), which leaves", "length_ang": 1.955, "bond_order": 0.45, "charge": -0.93, "hydrogen_bonds_accepted": 0}, {"atoms": "Si2–N1", "group": "NH₂", "length_ang": 1.695, "bond_order": 0.87, "charge": -1.04, "hydrogen_bonds_accepted": 0, "angle_from_the_leaving_atom": 92}, {"atoms": "Si2–N3", "group": "NH₃", "length_ang": 1.951, "bond_order": 0.47, "charge": -0.77, "hydrogen_bonds_accepted": 0, "angle_from_the_leaving_atom": 175}, {"atoms": "Si2–F4", "group": "F", "length_ang": 1.642, "bond_order": 0.57, "charge": -0.6, "hydrogen_bonds_accepted": 0, "angle_from_the_leaving_atom": 88}, {"atoms": "Si2–O7", "group": "OH", "length_ang": 1.656, "bond_order": 0.72, "charge": -0.9, "hydrogen_bonds_accepted": 0, "angle_from_the_leaving_atom": 87}]}, {"point": "saddle 3", "what": "Between the two ends of its descents, Si2–N5 breaks.", "unstable_mode_per_cm": "142i", "that_mode_mostly_changes": ["Si2–N5"], "free_energy_at_25_C_kJ_per_mol": {"ωB97M-V": -82.7, "PBE0-D3(BJ)": -86.5, "r²SCAN-D4": -88.9, "LC-ωPBE-D3(BJ)": -85.6, "CCSD(T)": -81.4, "ωB97M-V in C-PCM": -106.6}, "energy_without_thermal_terms_by_ωB97M-V_kJ_per_mol": -121.5, "centre": "Si2", "centre's_charge": 1.96, "centre's_neighbours": [{"atoms": "Si2–N5", "group": "NH₂(Si), which leaves", "length_ang": 3.097, "bond_order": 0.05, "charge": -1.03, "hydrogen_bonds_accepted": 0}, {"atoms": "Si2–N1", "group": "NH₂", "length_ang": 1.661, "bond_order": 0.91, "charge": -1.05, "hydrogen_bonds_accepted": 0, "angle_from_the_leaving_atom": 77}, {"atoms": "Si2–N3", "group": "NH₃", "length_ang": 1.83, "bond_order": 0.54, "charge": -0.79, "hydrogen_bonds_accepted": 0, "angle_from_the_leaving_atom": 73}, {"atoms": "Si2–F4", "group": "F", "length_ang": 1.604, "bond_order": 0.64, "charge": -0.58, "hydrogen_bonds_accepted": 0, "angle_from_the_leaving_atom": 172}, {"atoms": "Si2–O7", "group": "OH", "length_ang": 1.611, "bond_order": 0.81, "charge": -0.89, "hydrogen_bonds_accepted": 0, "angle_from_the_leaving_atom": 76}]}, {"point": "the products' complex", "molecules": "SiH₅N₂OF + SiH₆N⁺", "free_energy_at_25_C_kJ_per_mol": {"ωB97M-V": -83.5, "PBE0-D3(BJ)": -94.2, "r²SCAN-D4": -97.2, "LC-ωPBE-D3(BJ)": -89.6, "CCSD(T)": -84.5, "ωB97M-V in C-PCM": -105.5}, "energy_without_thermal_terms_by_ωB97M-V_kJ_per_mol": -132.7, "centre": "Si2", "centre's_charge": 1.9, "centre's_neighbours": [{"atoms": "Si2–N5", "group": "NH₃(Si), which leaves", "length_ang": 3.78, "bond_order": 0, "charge": -0.81, "hydrogen_bonds_accepted": 0}, {"atoms": "Si2–N1", "group": "NH₂", "length_ang": 1.682, "bond_order": 0.84, "charge": -1.07, "hydrogen_bonds_accepted": 0}, {"atoms": "Si2–N3", "group": "NH₃", "length_ang": 1.862, "bond_order": 0.5, "charge": -0.8, "hydrogen_bonds_accepted": 0}, {"atoms": "Si2–F4", "group": "F", "length_ang": 1.62, "bond_order": 0.6, "charge": -0.6, "hydrogen_bonds_accepted": 0}, {"atoms": "Si2–O7", "group": "O", "length_ang": 1.558, "bond_order": 1.09, "charge": -1.09, "hydrogen_bonds_accepted": 1}]}], "another_path": {"mechanism": "associative: the centre takes a new group, and the bond breaks afterwards", "points": ["the reactants' complex", {"point": "saddle 4", "what": "Between the two ends of its descents, Si2–O7 forms.", "unstable_mode_per_cm": "64i", "that_mode_mostly_changes": ["Si2–O7"], "free_energy_at_25_C_kJ_per_mol": {"ωB97M-V": -56.4, "PBE0-D3(BJ)": -57.6, "r²SCAN-D4": -58.2, "LC-ωPBE-D3(BJ)": -58.3, "CCSD(T)": -55.3, "ωB97M-V in C-PCM": -77.4}, "energy_without_thermal_terms_by_ωB97M-V_kJ_per_mol": -103.3, "centre": "Si2", "centre's_charge": 1.87, "centre's_neighbours": [{"atoms": "Si2–N5", "group": "NH(Si), which leaves", "length_ang": 1.691, "bond_order": 0.83, "charge": -1.19, "hydrogen_bonds_accepted": 0}, {"atoms": "Si2–N1", "group": "NH₃", "length_ang": 1.851, "bond_order": 0.53, "charge": -0.79, "hydrogen_bonds_accepted": 0, "angle_from_the_leaving_atom": 111}, {"atoms": "Si2–N3", "group": "NH₂", "length_ang": 1.676, "bond_order": 0.9, "charge": -1.04, "hydrogen_bonds_accepted": 0, "angle_from_the_leaving_atom": 128}, {"atoms": "Si2–F4", "group": "F", "length_ang": 1.632, "bond_order": 0.59, "charge": -0.59, "hydrogen_bonds_accepted": 0, "angle_from_the_leaving_atom": 102}, {"atoms": "Si2–O7", "group": "OH₂", "length_ang": 2.467, "bond_order": 0.15, "charge": -0.75, "hydrogen_bonds_accepted": 0, "angle_from_the_leaving_atom": 81}]}, {"point": "intermediate 3", "what": "an adduct", "molecules": "Si₂H₁₁N₃OF⁺", "free_energy_at_25_C_kJ_per_mol": {"ωB97M-V": -64.6, "PBE0-D3(BJ)": -65.9, "r²SCAN-D4": -66.9, "LC-ωPBE-D3(BJ)": -68.2, "CCSD(T)": -63.8, "ωB97M-V in C-PCM": -84.4}, "energy_without_thermal_terms_by_ωB97M-V_kJ_per_mol": -119.8, "centre": "Si2", "centre's_charge": 1.83, "centre's_neighbours": [{"atoms": "Si2–N5", "group": "NH(Si), which leaves", "length_ang": 1.71, "bond_order": 0.8, "charge": -1.2, "hydrogen_bonds_accepted": 0}, {"atoms": "Si2–N1", "group": "NH₂", "length_ang": 1.692, "bond_order": 0.87, "charge": -1.04, "hydrogen_bonds_accepted": 0, "angle_from_the_leaving_atom": 128}, {"atoms": "Si2–N3", "group": "NH₃", "length_ang": 1.917, "bond_order": 0.49, "charge": -0.77, "hydrogen_bonds_accepted": 0, "angle_from_the_leaving_atom": 95}, {"atoms": "Si2–F4", "group": "F", "length_ang": 1.635, "bond_order": 0.58, "charge": -0.6, "hydrogen_bonds_accepted": 0, "angle_from_the_leaving_atom": 114}, {"atoms": "Si2–O7", "group": "OH₂", "length_ang": 2.009, "bond_order": 0.33, "charge": -0.66, "hydrogen_bonds_accepted": 0, "angle_from_the_leaving_atom": 87}]}, {"point": "saddle 5", "what": "Between the two ends of its descents, H17 moves from O7 to N5.", "unstable_mode_per_cm": "1484i", "that_mode_mostly_changes": ["N5–H17", "O7–H17"], "free_energy_at_25_C_kJ_per_mol": {"ωB97M-V": 6.2, "PBE0-D3(BJ)": -7.0, "r²SCAN-D4": -8.6, "LC-ωPBE-D3(BJ)": -3.8, "CCSD(T)": 10.8, "ωB97M-V in C-PCM": -18.4}, "energy_without_thermal_terms_by_ωB97M-V_kJ_per_mol": -40.6, "centre": "Si2", "centre's_charge": 1.85, "centre's_neighbours": [{"atoms": "Si2–N5", "group": "NH(Si), which leaves", "length_ang": 1.815, "bond_order": 0.58, "charge": -1.11, "hydrogen_bonds_accepted": 0}, {"atoms": "Si2–N1", "group": "NH₂", "length_ang": 1.679, "bond_order": 0.9, "charge": -1.03, "hydrogen_bonds_accepted": 0, "angle_from_the_leaving_atom": 122}, {"atoms": "Si2–N3", "group": "NH₃", "length_ang": 1.924, "bond_order": 0.48, "charge": -0.77, "hydrogen_bonds_accepted": 0, "angle_from_the_leaving_atom": 95}, {"atoms": "Si2–F4", "group": "F", "length_ang": 1.629, "bond_order": 0.61, "charge": -0.58, "hydrogen_bonds_accepted": 0, "angle_from_the_leaving_atom": 112}, {"atoms": "Si2–O7", "group": "OH₂", "length_ang": 1.867, "bond_order": 0.45, "charge": -0.8, "hydrogen_bonds_accepted": 0, "angle_from_the_leaving_atom": 78}], "other_changing_bonds": [{"atoms": "N5–H17", "length_ang": 1.33, "bond_order": 0.39}, {"atoms": "O7–H17", "length_ang": 1.219, "bond_order": 0.41}]}, "intermediate 2", "saddle 3", "the products' complex"]}, "net_reaction": {"about": "That bond's reaction with the neutral reagent, between separate molecules in the continuum with no explicit water, each at 1 mol/L but for water, which is pure. Against eight measured equilibria, ωB97M-V's net reactions are 28 kJ/mol (109%) too favourable for the four in which HF replaces a borate's OH, and 6 (47%) off on average for the rest.", "smiles": "N[Si](N)(F)N[SiH3] + O >> N[SiH3] + N[Si](N)(O)F", "free_energy_at_25_C_kJ_per_mol": {"ωB97M-V": -39.7, "PBE0-D3(BJ)": -36.4, "r²SCAN-D4": -41.8, "LC-ωPBE-D3(BJ)": -35.8, "CCSD(T)": -38.2, "ωB97M-V in C-PCM": -43.9}, "energy_without_thermal_terms_by_ωB97M-V_kJ_per_mol": -24.5}, "other_saddles_or_held_points": {"about": "These are the structures' own B3LYP-D4 energies, with no thermal terms, above the reactants' complex. None is on the paths above.", "list": [{"between": ["the products' complex", "an adduct"], "is_a_saddle": true, "energy_kJ_per_mol": 23.1, "changing_bonds_ang": ["Si–N 2.88"]}, {"between": ["intermediate 1", "an adduct"], "is_a_saddle": true, "energy_kJ_per_mol": 82.1, "changing_bonds_ang": ["N–H 1.28", "O–H 1.29"]}]}, "starts_in_the_search": 14425, "series": ["Si–NHSiH₃, with NH₂ or F on the centre, in which what changes is the number of F groups on the centre", "Si(NH₂)₂F–NHSiH₃ with each etchant"], "structures_ang": {"the separate cluster": ["N 1.978 -0.869 -0.623", "Si 0.960 0.347 0.002", "N 0.680 -0.005 1.632", "F 1.819 1.703 -0.305", "N -0.572 0.676 -0.695", "Si -2.114 -0.007 -0.296", "H 1.685 -1.843 -0.571", "H 2.507 -0.700 -1.476", "H 1.382 -0.459 2.212", "H -0.009 0.494 2.191", "H -0.570 1.290 -1.511", "H -3.070 0.368 -1.366", "H -2.635 0.493 1.004", "H -2.042 -1.488 -0.196"], "the reactants' complex": ["N -1.505 -0.072 -1.015", "Si -0.001 -1.083 -0.814", "N -0.288 -2.009 0.542", "F 0.010 -1.842 -2.236", "N 1.383 -0.132 -0.736", "Si 2.160 0.682 0.603", "O -1.348 1.671 1.141", "H -1.514 0.452 -1.902", "H -2.378 -0.619 -0.994", "H -1.205 -2.383 0.778", "H 0.462 -2.479 1.046", "H 1.809 0.064 -1.647", "H 1.627 0.106 1.855", "H 1.898 2.142 0.573", "H 3.623 0.466 0.513", "H -2.168 1.853 1.626", "H -1.562 0.637 -0.236", "H -1.002 2.546 0.904"], "saddle 1": ["N 0.222 -0.832 2.033", "Si 0.013 -0.606 0.139", "N 1.758 -0.779 -0.255", "F -0.783 -2.021 0.074", "N -0.752 0.899 0.250", "Si -1.302 1.946 -1.036", "O 0.039 -0.501 -1.762", "H -0.674 -0.843 2.536", "H 0.689 -1.718 2.263", "H 2.375 -0.013 0.029", "H 1.174 -0.704 -1.483", "H -0.923 1.270 1.185", "H -1.956 3.093 -0.357", "H -2.294 1.285 -1.916", "H -0.188 2.460 -1.867", "H 0.787 -0.088 2.461", "H 2.207 -1.663 0.004", "H -0.391 -1.187 -2.299"], "intermediate 1": ["N 0.637 -2.190 0.482", "Si -0.197 -0.426 0.579", "N -1.037 1.295 0.922", "F 0.488 -0.285 2.064", "N 0.658 0.128 -0.797", "Si 0.737 1.636 -1.664", "O -1.725 -1.059 0.542", "H 0.427 -2.699 -0.385", "H 1.660 -2.138 0.550", "H -0.380 2.060 1.114", "H -1.619 1.219 1.764", "H 1.254 -0.573 -1.240", "H -0.604 2.050 -2.153", "H 1.245 2.734 -0.801", "H 1.651 1.435 -2.810", "H 0.334 -2.795 1.254", "H -1.672 1.615 0.182", "H -1.857 -2.007 0.396"], "saddle 2": ["N 0.130 -1.451 -0.838", "Si -0.518 -0.183 0.285", "N -2.328 -0.838 0.178", "F -1.016 1.161 -0.491", "N 1.300 0.360 0.185", "Si 1.870 1.907 -0.433", "O -0.609 -0.379 1.913", "H 1.174 -0.669 -0.633", "H 0.225 -2.398 -0.457", "H -2.982 -0.257 0.716", "H -2.685 -0.863 -0.784", "H 1.869 0.034 0.974", "H 1.323 3.045 0.344", "H 3.349 1.923 -0.341", "H 1.452 2.029 -1.848", "H -0.288 -1.525 -1.771", "H -2.416 -1.791 0.550", "H 0.150 -0.107 2.451"], "intermediate 2": ["N 0.234 -1.095 1.636", "Si 0.326 -0.418 0.086", "N 1.958 -1.415 -0.300", "F -0.361 -1.185 -1.193", "N -1.360 0.540 0.332", "Si -1.794 1.793 -0.913", "O 1.008 1.040 -0.305", "H -0.502 -0.891 2.306", "H 0.923 -1.738 2.017", "H 2.287 -1.265 -1.260", "H 2.741 -1.172 0.318", "H -2.114 -0.155 0.404", "H -1.339 1.317 -2.231", "H -1.150 3.054 -0.506", "H -3.268 1.918 -0.880", "H 1.816 -2.428 -0.206", "H -1.346 0.997 1.254", "H 1.941 1.102 -0.557"], "saddle 3": ["N 0.291 -1.932 0.092", "Si 1.229 -0.840 0.921", "N 1.823 0.556 -0.102", "F 2.636 -1.552 1.209", "N -1.258 0.835 0.147", "Si -1.937 0.817 -1.459", "O 0.775 -0.167 2.313", "H 0.657 -2.842 -0.181", "H -0.683 -1.797 -0.162", "H 1.029 1.142 -0.394", "H 2.478 1.170 0.404", "H -1.071 1.763 0.536", "H -3.246 1.512 -1.594", "H -2.116 -0.604 -1.844", "H -0.961 1.474 -2.363", "H -0.152 -0.106 2.590", "H 2.305 0.250 -0.959", "H -1.798 0.320 0.847"], "the products' complex": ["N 1.396 0.353 -1.142", "Si 0.981 -1.029 -0.278", "N 1.152 -2.516 -1.386", "F 2.244 -1.359 0.681", "N -1.879 0.780 1.406", "Si -1.128 2.398 1.040", "O -0.430 -1.106 0.377", "H 0.701 0.896 -1.649", "H 2.344 0.546 -1.458", "H 0.998 -3.401 -0.883", "H 0.465 -2.497 -2.153", "H -1.961 0.598 2.415", "H -1.109 2.499 -0.430", "H 0.223 2.348 1.629", "H -1.979 3.429 1.666", "H 2.078 -2.586 -1.828", "H -2.827 0.686 1.018", "H -1.269 -0.039 0.977"], "saddle 4": ["N -0.998 -0.751 1.377", "Si -0.326 0.540 0.234", "N -1.535 1.529 -0.373", "F 0.315 1.456 1.423", "N 1.063 -0.024 -0.548", "Si 2.729 0.183 -0.070", "O -1.373 -0.971 -1.412", "H -1.641 -0.347 2.072", "H -0.249 -1.218 1.909", "H -2.060 1.349 -1.223", "H -1.610 2.492 -0.052", "H 0.934 -0.504 -1.438", "H 3.541 -0.661 -0.977", "H 3.177 1.594 -0.184", "H 2.926 -0.248 1.335", "H -1.516 -1.488 0.884", "H -1.038 -1.877 -1.506", "H -2.340 -1.053 -1.450"], "intermediate 3": ["N -1.118 1.276 1.171", "Si -0.493 -0.106 0.420", "N -2.170 -0.570 -0.384", "F -0.499 -1.496 1.279", "N 0.402 -0.190 -1.035", "Si 2.110 -0.275 -1.342", "O 1.248 0.206 1.370", "H -0.576 1.902 1.759", "H -2.047 1.639 0.977", "H -2.121 -1.465 -0.885", "H -2.915 -0.675 0.316", "H 1.590 1.103 1.534", "H 2.829 0.966 -0.958", "H 2.255 -0.467 -2.807", "H 2.756 -1.414 -0.645", "H -2.506 0.125 -1.062", "H -0.156 -0.246 -1.888", "H 1.410 -0.312 2.179"], "saddle 5": ["N 0.856 0.895 1.486", "Si -0.496 0.541 0.557", "N 0.002 1.756 -0.850", "F -1.935 1.299 0.642", "N -0.553 -0.921 -0.517", "Si 0.880 -1.801 -1.091", "O -1.085 -0.791 1.725", "H 1.025 0.453 2.386", "H 1.562 1.584 1.241", "H -0.655 1.721 -1.639", "H 0.934 1.578 -1.242", "H -1.287 -0.867 -1.235", "H 0.403 -2.944 -1.899", "H 1.739 -0.912 -1.907", "H 1.615 -2.257 0.107", "H 0.007 2.733 -0.530", "H -1.042 -1.351 0.643", "H -1.969 -0.715 2.122"]}, "run_times": ["search by a learned potential (OrbMol-v2) plus a model of solvation, 2 runs (14 to 18 atoms): 185 to 1,147 s each on 16 vCPUs (AMD EPYC).", "convergence of saddles, with the descents to their ends, by B3LYP-D4 in C-PCM water, in PySCF, 8 runs (18 atoms): 318 to 687 s each on 4 vCPUs (AMD EPYC, Intel Xeon).", "relaxation of the lowest candidates by B3LYP-D4 in C-PCM water, in PySCF, 10 runs (3 to 18 atoms): 15 to 391 s each on 4 vCPUs (AMD EPYC, Intel Xeon).", "vibrations by B3LYP-D4 in C-PCM water, in PySCF, 11 runs (14 to 18 atoms): 147 to 251 s each on 16 vCPUs (AMD EPYC, Intel Xeon).", "def2-TZVPD single points in PySCF, in four functionals in SMD water, and in ωB97M-V also in C-PCM and a vacuum, 18 runs (3 to 18 atoms): 18 to 349 s each on 4 vCPUs (AMD EPYC, Intel Xeon).", "search by a learned potential (OrbMol-v2) plus a model of solvation, 4 runs (3 to 10 atoms): 10 to 41 s each on 4 vCPUs (AMD EPYC).", "vibrations by B3LYP-D4 in C-PCM water, in PySCF, 4 runs (3 to 10 atoms): 7 to 106 s each on 4 vCPUs (AMD EPYC, Intel Xeon)."]}